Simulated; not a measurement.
{"property": "capture of carriers at a defect's level", "host": "monoclinic HfO₂", "formula": "HfO2", "space_group": "P2_1/c", "defect": "Sn on a site of Hf next to Y on a site of Hf", "symbol": "Sn_Hf–Y_Hf", "level": "(-2/-3)", "series": ["Capture at the levels of Sn_Hf–Y_Hf in monoclinic HfO₂", "Capture at the (-2/-3) level of Sn_Hf in monoclinic HfO₂, alone and with a neighbouring defect", "Capture at the (-2/-3) level of Y_Hf in monoclinic HfO₂, alone and with a neighbouring defect"], "method": "Every value is calculated by DFT, and not measured, in our plane-wave PAW DFT code. Each is under its method's name: the screened hybrid HSE06; DD-r²SCAN, which is r²SCAN with a share of 1/ε∞ = 0.22 of unscreened exact exchange; the middle-range hybrid HISS; or plain r²SCAN, whose gap is too narrow. The cell has 144 sites, on r²SCAN's lattice, with one mean-value k-point and smooth cutoffs centred on 510 eV (HSE06 and HISS) and 540 eV (DD-r²SCAN and r²SCAN). Each charge's start came from a search of many sites, shapes and spins in r²SCAN and HSE06, on an earlier build. HSE06 relaxed those starts. To find two states that a downhill path joins, one charge's structure is then given the other charge and relaxed. Each method relaxed both states at those spins, and followed each along the line through the minima, with closed shells kept unpolarised. Lower electronic states were searched for at both minima's structures, and not at the other points. The points take a looser SCF tolerance than the default, which moved a test's energy by under 0.2 meV. Where the carrier leaves its orbital on the defect, the difference of the two curves is extended as a straight line. Levels have Kumagai and Oba's correction (Phys. Rev. B 89, 195205), and count from that method's own band edges. The ions beyond the cell are added, as a second vibration that a point charge displaces, to the relaxation energies, Huang–Rhys factors, light, barriers and cross-sections. Cross-sections follow Alkauskas, Yan and Van de Walle (Phys. Rev. B 90, 075202), on each method's anharmonic curves. All take HSE06's electron–phonon coupling with the bands within 26 meV of the edge, uncorrected for the cell's charge, and a point charge's Sommerfeld factor at HSE06's harmonic mean mass. That analysis is by our own code. There is no spin–orbit coupling, dispersion term, vibrational entropy or narrowing of the gap by vibrations.", "lab_check": {"result": "This kind missed most of the marks that were set before it was compared with measurements. Only its levels passed. The figures are HSE06's, mostly for Si, Ge and GaN, and no gate oxide or silicon nitride was checked.", "levels": "Passed in HSE06 and DD-r²SCAN, and missed in the other two. 55 of 57 were found, and missed by 0.13 eV on average (10% of the gap), and by up to 0.67. DD-r²SCAN's missed by 0.13, HISS's by 0.18 and r²SCAN's by 0.28. Differences within a host missed by 0.14 eV, which is 90% of their mean size, though those over 0.2 eV had the right sign in 93% of pairs. The only three in oxides (Ga₂O₃ and ZnO) were all about 0.4 eV too shallow (34 to 71% of their depth). HSE06's gaps of GaN and AlN are 8% too narrow, and the other hybrids' 5 to 16% too wide. Oxides' gaps may be further off.", "relaxation_energies": "Missed. 20 were too large by 0.17 eV on average (53% of the measured mean), as an offset and not a factor, and the other hybrids' were larger still. In GaN about 0.07 eV of that comes from how the measured ones are defined. Changes within a host were good to 28%, and those over 0.1 eV had the right sign in 96% of pairs. Ten phonon energies were 37% too low, largely as they leave out the ions beyond the cell.", "light": "Missed. All 16 energies were too low, by 0.45 eV on average (17%; DD-r²SCAN's missed by 12% and HISS's by 11%) and by up to 1.3 in ZnO, though changes over 0.2 eV within a host all had the right sign. Ten widths in GaN were within 11% on average, but their order was unreliable.", "cross_sections": "Missed badly. 30 of 44 got a value. The 16 that release under three times their relaxation energy were off by a median factor of 10, and by up to 10⁵. The other 14 were off by a median factor of about 6,000, and by up to 10¹⁰ or more, nearly all too low, as were all 7 at attractive centres.", "barriers": "Missed. The cross-sections' own had a value for only 11, which missed by 0.02 eV on average, or as much as their size. Of the 16 classical barriers on the curves, 8 were under 0.1 eV, and the rest were 0.12 to 2.3 eV. So a high barrier or a small cross-section here doesn't show that the real capture is slow."}, "known_error": "A random sample, of 69 levels of 25 defects, was repeated in HSE06 in a cell about twice as large, at one k-point. In gaps over 2 eV the levels moved by 0.3% of the gap on average, the relaxation energies by 1.5% of their mean and the barriers by 5% of theirs. In narrower gaps those were 1.3%, 7% and 27%, the last mostly in a few cases. Cross-sections typically moved under twofold, but at worst by over 10⁵ (in Ge). By the later, fuller set of those repeats, about one in nine distances between the minima, and one in seven Huang–Rhys factors, moved by 10% or more. Searching 26 crossings in all coordinates changed their barriers by about 20% of their mean, and lowered 5 by over 0.1 eV. In a small cell, VASP's HSE06 repeated 172 sums of the two relaxation energies to 0.3% of their mean in the wider gaps, and to 0.5% in the narrower. In one more it ended in another electronic state, and was 55% higher. A barrier that rests on an extended curve is rough. Searching 61 defects again, with three times the random moves, found a lower state at 7 of their 183 stable charges (4%).", "definitions": "Q is the mass-weighted distance along the straight line from the higher charge's minimum (x = 0) to the lower's (x = 1). A charge's relaxation energy is its energy at the other's structure above its own minimum. Its phonon energy is from the cell's curvature along Q about that minimum, and its Huang–Rhys factor counts the phonons in its relaxation. A barrier on the curves is the least classical energy at which the two states meet, with the carrier at its band's edge. Tunnelling or a crossing off the line can make a real activation energy far lower, and a repulsive centre's field adds to it. Marcus's is (released − λ)²/4λ, for the mean relaxation energy λ, where the two are within twofold. A capture is inverted if it releases more than the final charge's relaxation energy. Light's energies are vertical ones, between the level and that band's edge. They're given where they lie in the gap and both charges keep the carrier on the defect, and don't show that it glows. A width is at half height, for a Gaussian. It takes one vibration along the line for all those in the cell, and so is narrower than they would give wherever soft and stiff ones both take part. A cross-section is for direct capture by many phonons alone, into one final structure, and is the coefficient over √(3kT/m), with the density-of-states mass. It leaves out capture through excited or hydrogen-like states, other vibrations, Auger capture and light, so a real one can be far larger. The carrier is taken to be in its band, though many oxides trap holes by themselves. A host's atom between the sites, with an empty site beside it, has sometimes just swung aside by about 1 Å, with its bonds whole. A small v is a vacancy.", "notes_with_values_in_HSE06_unless_they_name_another_method": ["In this host HSE06 traps a hole with no defect, about 0.11 eV from its band's edge. So a defect binds one only by as much as its level is deeper than that.", "Some of these results are doubtful; see the notes after them."], "band_gap_eV": {"HSE06": 5.72, "DD-r²SCAN": 6.58, "HISS": 6.58, "r²SCAN": 4.59}, "level_above_valence_band_eV": {"HSE06": 4.5, "DD-r²SCAN": 5.04, "HISS": 5.21, "r²SCAN": 3.78}, "distance_between_the_minima_u½Å": {"HSE06": 2.26, "DD-r²SCAN": 2.43, "HISS": 2.35, "r²SCAN": 2.34}, "longest_move_of_an_atom_Å": {"HSE06": 0.23, "DD-r²SCAN": 0.25, "HISS": 0.24, "r²SCAN": 0.25}, "part_of_each_relaxation_energy_from_ions_beyond_the_cell_eV": 0.28, "states": [{"charge": -2, "net_spin_μB": 1, "structure_in_HSE06": "One Sn lies on a 7-fold site of Hf, with 7 O at 2.01 to 2.52 Å. One Y lies on a 7-fold site of Hf, with 7 O at 2.13 to 2.38 Å. Those two atoms are 3.88 Å apart.", "relaxation_energy_eV": {"HSE06": 1.19, "DD-r²SCAN": 1.26, "HISS": 1.31, "r²SCAN": 1.13}, "phonon_energy_meV": {"HSE06": 40, "DD-r²SCAN": 38, "HISS": 41, "r²SCAN": 36}, "Huang_Rhys_factor": {"HSE06": 26.0, "DD-r²SCAN": 29.0, "HISS": 29.0, "r²SCAN": 27.0}}, {"charge": -3, "net_spin_μB": 0, "structure_in_HSE06": "One Sn lies on a 7-fold site of Hf, with 7 O at 2.07 to 2.63 Å. One Y lies on a 7-fold site of Hf, with 7 O at 2.11 to 2.42 Å. Those two atoms are 3.82 Å apart.", "relaxation_energy_eV": {"HSE06": 1.12, "DD-r²SCAN": 1.18, "HISS": 1.24, "r²SCAN": 1.0}, "phonon_energy_meV": {"HSE06": 38, "DD-r²SCAN": 36, "HISS": 38, "r²SCAN": 35}, "Huang_Rhys_factor": {"HSE06": 26.0, "DD-r²SCAN": 28.0, "HISS": 28.0, "r²SCAN": 24.0}}], "electron_capture": {"reaction": "Sn_Hf–Y_Hf(-2) + e⁻ → Sn_Hf–Y_Hf(-3)", "centre": "repulsive", "energy_released_eV": {"HSE06": 1.22, "DD-r²SCAN": 1.54, "HISS": 1.36, "r²SCAN": 0.8}, "barrier_on_the_curves_eV": {"HSE06": 0.0, "DD-r²SCAN": 0.03, "HISS": 0.0, "r²SCAN": 0.01}, "Marcus's_barrier_eV": {"HSE06": 0.0, "DD-r²SCAN": 0.02, "HISS": 0.0, "r²SCAN": 0.02}, "emitted_light_eV": {"HSE06": 0.1, "DD-r²SCAN": 0.35, "HISS": 0.12}, "absorbed_light_that_frees_the_carrier_eV": {"HSE06": 2.41, "DD-r²SCAN": 2.8, "HISS": 2.67, "r²SCAN": 1.93}, "direct_multiphonon_cross_section_at_300_K_cm²": {"HSE06": 3.6e-18, "DD-r²SCAN": 1.9e-18, "HISS": 3.6e-18, "r²SCAN": 2.7e-18}, "its_range_among_the_hybrids_in_decades": 0.3, "in_HSE06": {"coupling_eV_per_u½Å": 0.04, "coupling_taken_at": "Sn_Hf–Y_Hf(-3)", "Sommerfeld_factor_at_300_K": 0.00016, "coefficient_at_300_K_cm³_per_s": 3.4e-11, "cross_section_cm²": {"150 K": 2.7e-19, "450 K": 1.1e-17}, "its_activation_energy_near_300_K_eV": 0.08}}, "hole_capture": {"reaction": "Sn_Hf–Y_Hf(-3) + h⁺ → Sn_Hf–Y_Hf(-2)", "centre": "attractive", "energy_released_eV": {"HSE06": 4.5, "DD-r²SCAN": 5.04, "HISS": 5.21, "r²SCAN": 3.78}, "barrier_on_the_curves_eV": {"HSE06": "over 2.5", "DD-r²SCAN": "over 2.5", "HISS": "over 2.5"}, "Marcus's_barrier_eV": {"HSE06": 2.42, "DD-r²SCAN": "over 2.5", "HISS": "over 2.5", "r²SCAN": 1.74}, "emitted_light_eV": {"HSE06": 3.31, "DD-r²SCAN": 3.78, "HISS": 3.9, "r²SCAN": 2.66}, "its_width_at_0_K_eV": {"HSE06": 0.56, "DD-r²SCAN": 0.57, "HISS": 0.58, "r²SCAN": 0.54}, "absorbed_light_that_frees_the_carrier_eV": {"HSE06": 5.62, "DD-r²SCAN": 6.23, "HISS": 6.46}, "doubts_on_the_cross_section": "In HSE06 the capture releases over three times its relaxation energy, where one vibration gives far too little, and other routes usually take over. An attractive centre often captures much faster through its hydrogen-like states.", "direct_multiphonon_cross_section_at_300_K_cm²": {"HSE06": "under 1e-24", "DD-r²SCAN": "under 1e-24", "HISS": "under 1e-24", "r²SCAN": "under 1e-24"}, "in_HSE06": {"coupling_eV_per_u½Å": 0.005, "coupling_taken_at": "Sn_Hf–Y_Hf(-2)", "Sommerfeld_factor_at_300_K": 45.0}}, "agreement_between_methods": {"the_level_lies": {"in the gap's upper half": "HSE06, DD-r²SCAN, HISS and r²SCAN"}, "the_lower_barrier_on_the_curves_is": {"the electron's": "HSE06, DD-r²SCAN, HISS and r²SCAN"}, "the_electron's_capture_is": {"inverted": "HSE06, DD-r²SCAN and HISS", "not inverted": "r²SCAN"}, "the_hole's_capture_is": {"inverted": "HSE06, DD-r²SCAN, HISS and r²SCAN"}, "range_of_λ_among_the_hybrids_as_percent_of_its_mean": 10}, "atoms_in_HSE06": {"orbital_that_takes_the_carrier": "By Löwdin's projections at x = 0.5 and one k-point, which can make like atoms differ, it has 51% on Sn1 (mostly s), 6% on O9 (mostly p) and 6% on O1 (mostly p), and 3% on the half of the atoms that is furthest from the defect.", "bonds_and_near_distances_that_change_most_Å_from_-2_to_-3": ["O11–Sn1 2.370 → 2.595", "O10–Sn1 2.365 → 2.566", "O9–Sn1 2.339 → 2.507", "O13–Sn1 2.520 → 2.630", "O3–Sn1 2.162 → 2.258", "Hf1–O9 2.162 → 2.077"], "columns": "atom | place at x = 0, in Å from the defect's middle | move to x = 1, in Å | moments at x = 0 and 1, in μB | Bader charges likewise", "nearest_atoms": ["Sn1 | -1.41 1.31 0.24 | 0.07 -0.02 -0.04 | 0.41 0.00 | 2.08 1.53", "Y1 | 1.41 -1.31 -0.24 | 0.01 0.00 0.01 | 0.00 0.00 | 2.25 2.25", "O1 | 0.33 0.36 0.52 | 0.20 0.10 -0.03 | 0.06 0.00 | -1.36 -1.38", "O2 | -0.34 2.94 -0.54 | 0.01 0.10 0.00 | 0.06 0.00 | -1.35 -1.36", "O3 | -0.76 2.01 2.19 | 0.02 0.00 0.07 | 0.03 0.00 | -1.36 -1.36", "O4 | -0.45 -2.37 -0.57 | -0.02 0.04 0.02 | 0.00 0.00 | -1.37 -1.38", "O5 | 2.12 -2.82 1.24 | 0.00 0.00 0.00 | 0.00 0.00 | -1.42 -1.42", "O6 | 0.62 -0.60 -2.25 | 0.00 -0.01 0.00 | 0.00 0.00 | -1.37 -1.37", "O7 | 3.04 -0.10 -1.30 | 0.00 0.00 0.00 | 0.00 0.00 | -1.42 -1.42", "O8 | 2.56 -2.90 -1.49 | 0.00 0.00 0.00 | 0.00 0.00 | -1.41 -1.41", "O9 | -2.22 -0.21 -1.33 | -0.09 -0.11 -0.12 | 0.08 0.00 | -1.39 -1.39", "O10 | -2.66 -0.30 1.43 | -0.12 -0.10 0.05 | 0.05 0.00 | -1.39 -1.39", "O11 | -3.17 2.52 1.26 | -0.10 0.07 0.08 | 0.06 0.00 | -1.40 -1.40", "O12 | 2.62 -0.19 1.47 | 0.07 -0.01 0.02 | 0.01 0.00 | -1.41 -1.41", "O13 | -2.73 2.47 -1.57 | -0.04 0.05 -0.07 | 0.05 0.00 | -1.39 -1.40", "Hf1 | -1.09 -1.69 -2.43 | -0.01 0.00 -0.01 | 0.01 0.00 | 2.76 2.75"]}, "curves_in_HSE06": {"columns": "x | Q in u½Å | the cell's energy in eV above its own minimum, of Sn_Hf–Y_Hf(-2) | of Sn_Hf–Y_Hf(-3). Brackets mark a point that the curve leaves out, as one charge's electrons are changing their state there or before it, and a dash one that wasn't obtained.", "points": ["-2.14 | -4.84 | 3.676 | –", "-1.27 | -2.88 | 1.266 | (2.926)", "-0.79 | -1.79 | 0.578 | (2.226)", "-0.38 | -0.87 | 0.142 | 1.500", "0.00 | 0.00 | 0.000 | 0.834", "0.25 | 0.57 | 0.060 | 0.480", "0.50 | 1.13 | 0.236 | 0.215", "0.75 | 1.70 | 0.522 | 0.054", "1.00 | 2.26 | 0.911 | 0.000", "1.40 | 3.17 | 1.732 | 0.138", "1.84 | 4.16 | 2.868 | 0.592", "2.30 | 5.20 | 4.293 | 1.388", "2.80 | 6.34 | 6.042 | 2.585"]}, "host_crystal": {"primitive_cell_Å": ["5.1136 0.0000 -0.0068", "0.0000 5.1816 0.0000", "-0.8647 0.0000 5.2237"], "supercell_matrix": [[-1, 2, -1], [1, 2, 1], [2, -1, -1]], "nearest_image_Å": 12.4, "means_over_directions_in_r²SCAN": {"optical_permittivity": 4.55, "static_permittivity": 17.6, "mean_longitudinal_optical_phonon_meV": 83}, "masses_of_one_band_and_valley_in_HSE06": {"electron": {"density_of_states": 1.6, "harmonic_mean": 1.3}, "hole": {"density_of_states": 3.1, "harmonic_mean": 2.7}}}, "notes_on_the_results": {"notes_with_values_in_HSE06_unless_they_name_another_method": ["Sn_Hf–Y_Hf(-2) is never the lowest charge (a negative U), by at least 0.27 eV: -1 and -3 are equal at 4.79 eV from the valence band's edge.", "In the search for starts this pair at -2 and -3 lay above its separated parts at every Fermi level, so there it isn't bound, and would last only while they can't move."]}, "run_times": ["HSE06 relaxation and search for lower electronic states in our DFT code, 3 runs (144 atoms): 30 to 36 s each on one H100.", "HSE06 in our DFT code: both charges' relaxations, the points of both curves, and the searches for lower electronic states (144 atoms): 225 s on one H100.", "HSE06 relaxation of the perfect supercell, and band edges in the primitive cell, in our DFT code (144 atoms): 19 s on one H200.", "HSE06 electron–phonon couplings with the band edges in our DFT code (144 atoms): 159 s on one H100.", "DD-r²SCAN in our DFT code: both charges' relaxations, the points of both curves, and the searches for lower electronic states (144 atoms): 285 s on one H100.", "DD-r²SCAN relaxation of the perfect supercell, and band edges in the primitive cell, in our DFT code (144 atoms): 17 s on one H200.", "HISS in our DFT code: both charges' relaxations, the points of both curves, and the searches for lower electronic states (144 atoms): 279 s on one H100.", "HISS relaxation of the perfect supercell, and band edges in the primitive cell, in our DFT code (144 atoms): 49 s on one H200.", "r²SCAN in our DFT code: both charges' relaxations, the points of both curves, and the searches for lower electronic states (144 atoms): 1,098 s on 32 vCPUs (Intel Xeon 6975P-C).", "r²SCAN relaxation of the perfect supercell, and band edges in the primitive cell, in our DFT code (144 atoms): 20 s on 32 vCPUs (AMD EPYC)."]}